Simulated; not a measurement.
{"series": "Permittivity and gap: perovskite BaTiO₃, as a (hkl) film at +2% biaxial strain", "what_changes": "the film's plane", "about": "These values are gathered from the members' own records, and the series may have further members that aren't given here. A pair of members is compared in the methods that have both. The methods disagree on it if two put it in opposite orders, each by more than any stated margin, and it's otherwise too close to tell if one is within that margin. Signs are counted likewise. A percentage is null where the mean size is within the margin. Agreement between methods doesn't show that they're right.", "quantities": [{"quantity": "1000 over the static permittivity normal to the film", "methods_and_checks": ["DFT in VASP at 0 K, in small ordered cells, from structures that the learned potential PET-MAD proposed. Each functional has its own relaxations. A ferroelectric cell's permittivity is that of one frozen domain. So a dopant or strain that makes it more polar can lower it here, and yet raise it at room temperature, by bringing the Curie point nearer. No such permittivity has a check against measurements. Of the checks against measurements that bear on such cells, r²SCAN+rVV10 passed 2 and missed 3, as the members' records say."], "members": [{"member": "(001)", "note": "By formal charges, its ions' shifts give a polarisation in µC/cm² of 28.6 in r²SCAN+rVV10, 28.6 in PBEsol and 25.6 in the LDA. Its own record lists a doubt.", "r²SCAN+rVV10": 7.3, "PBEsol": 7.3, "LDA": 9.3}, {"member": "(110)", "note": "By formal charges, its ions' shifts give a polarisation in µC/cm² of 29.1 in r²SCAN+rVV10, 28.9 in PBEsol and 24.9 in the LDA. Its own record lists a doubt.", "r²SCAN+rVV10": 24.1, "PBEsol": 21.5, "LDA": 15.7}, {"member": "(111)", "note": "By formal charges, its ions' shifts give a polarisation in µC/cm² of 29.4 in r²SCAN+rVV10, 29.1 in PBEsol and 25 in the LDA. Its own record lists a doubt.", "r²SCAN+rVV10": 29.1, "PBEsol": 26.3, "LDA": 21.0}], "agreement": {"margin": 0.4, "all methods": {"on_each_member's_sign": {"agree": 3, "disagree": 0}, "on_each_pair's_order": {"agree": 3, "disagree": 0}}, "PBEsol against r²SCAN+rVV10": {"on_each_member's_sign": {"agree": 3, "disagree": 0}, "on_each_pair's_order": {"agree": 3, "disagree": 0}, "mean_difference": -1.8, "mean_absolute_difference_as_percent_of_the_mean_size": 8.9, "mean_absolute_difference_in_changes_between_members_as_percent_of_their_mean_size": 12.8}, "LDA against r²SCAN+rVV10": {"on_each_member's_sign": {"agree": 3, "disagree": 0}, "on_each_pair's_order": {"agree": 3, "disagree": 0}, "mean_difference": -4.83, "mean_absolute_difference_as_percent_of_the_mean_size": 30.6, "mean_absolute_difference_in_changes_between_members_as_percent_of_their_mean_size": 47.7}}}, {"quantity": "1000 over the mean static permittivity", "methods_and_checks": ["DFT in VASP at 0 K, in small ordered cells, from structures that the learned potential PET-MAD proposed. Each functional has its own relaxations. A ferroelectric cell's permittivity is that of one frozen domain. So a dopant or strain that makes it more polar can lower it here, and yet raise it at room temperature, by bringing the Curie point nearer. No such permittivity has a check against measurements. Of the checks against measurements that bear on such cells, r²SCAN+rVV10 passed 2 and missed 3, as the members' records say."], "members": [{"member": "(001)", "note": "By formal charges, its ions' shifts give a polarisation in µC/cm² of 28.6 in r²SCAN+rVV10, 28.6 in PBEsol and 25.6 in the LDA. Its own record lists a doubt.", "r²SCAN+rVV10": 15.7, "PBEsol": 15.2, "LDA": 16.9}, {"member": "(110)", "note": "By formal charges, its ions' shifts give a polarisation in µC/cm² of 29.1 in r²SCAN+rVV10, 28.9 in PBEsol and 24.9 in the LDA. Its own record lists a doubt.", "r²SCAN+rVV10": 28.8, "PBEsol": 25.5, "LDA": 19.2}, {"member": "(111)", "note": "By formal charges, its ions' shifts give a polarisation in µC/cm² of 29.4 in r²SCAN+rVV10, 29.1 in PBEsol and 25 in the LDA. Its own record lists a doubt.", "r²SCAN+rVV10": 30.0, "PBEsol": 26.7, "LDA": 20.7}], "agreement": {"margin": 0.4, "all methods": {"on_each_member's_sign": {"agree": 3, "disagree": 0}, "on_each_pair's_order": {"agree": 3, "disagree": 0}}, "PBEsol against r²SCAN+rVV10": {"on_each_member's_sign": {"agree": 3, "disagree": 0}, "on_each_pair's_order": {"agree": 3, "disagree": 0}, "mean_difference": -2.37, "mean_absolute_difference_as_percent_of_the_mean_size": 9.5, "mean_absolute_difference_in_changes_between_members_as_percent_of_their_mean_size": 19.6}, "LDA against r²SCAN+rVV10": {"on_each_member's_sign": {"agree": 3, "disagree": 0}, "on_each_pair's_order": {"agree": 3, "disagree": 0}, "mean_difference": -5.9, "mean_absolute_difference_as_percent_of_the_mean_size": 27.0, "mean_absolute_difference_in_changes_between_members_as_percent_of_their_mean_size": 75.5}}}, {"quantity": "the permittivity between fields of ±1 MV/cm normal to the film", "methods_and_checks": ["DFT in VASP at 0 K, in small ordered cells, from structures that the learned potential PET-MAD proposed. Each functional has its own relaxations. Of the checks against measurements that bear on such cells, r²SCAN+rVV10 passed none and missed 1, as the members' records say."], "members": [{"member": "(001)", "note": "Its own record lists a doubt.", "r²SCAN+rVV10": 112.0, "PBEsol": 113.0, "LDA": 97.4}, {"member": "(110)", "note": "Its own record lists a doubt.", "r²SCAN+rVV10": 41.6, "PBEsol": 47.4, "LDA": 68.6}, {"member": "(111)", "note": "Its own record lists a doubt.", "r²SCAN+rVV10": 34.5, "PBEsol": 38.0, "LDA": 48.4}], "agreement": {"margin": 2.9, "all methods": {"on_each_member's_sign": {"agree": 3, "disagree": 0}, "on_each_pair's_order": {"agree": 3, "disagree": 0}}, "PBEsol against r²SCAN+rVV10": {"on_each_member's_sign": {"agree": 3, "disagree": 0}, "on_each_pair's_order": {"agree": 3, "disagree": 0}, "mean_difference": 3.43, "mean_absolute_difference_as_percent_of_the_mean_size": 5.5, "mean_absolute_difference_in_changes_between_members_as_percent_of_their_mean_size": 6.2}, "LDA against r²SCAN+rVV10": {"on_each_member's_sign": {"agree": 3, "disagree": 0}, "on_each_pair's_order": {"agree": 3, "disagree": 0}, "mean_difference": 8.77, "mean_absolute_difference_as_percent_of_the_mean_size": 29.5, "mean_absolute_difference_in_changes_between_members_as_percent_of_their_mean_size": 53.7}}}, {"quantity": "the gap, in eV", "methods_and_checks": ["DFT in VASP at 0 K, in small ordered cells, from structures that the learned potential PET-MAD proposed. Each functional has its own relaxations, but for the hybrids and any G₀W₀, which are on the r²SCAN+rVV10 structures. Of the checks against measurements that bear on such cells, HSE06 passed 1 and missed none, as the members' records say."], "members": [{"member": "(001)", "note": "Its own record lists a doubt.", "r²SCAN+rVV10": 2.72, "PBEsol": 2.31, "LDA": 2.2, "HSE06": 3.85, "dielectric-dependent hybrid": 3.91}, {"member": "(110)", "note": "Its own record lists a doubt.", "r²SCAN+rVV10": 2.89, "PBEsol": 2.46, "LDA": 2.24, "HSE06": 4.02, "dielectric-dependent hybrid": 4.1, "G₀W₀": 4.51}, {"member": "(111)", "note": "Its own record lists a doubt.", "r²SCAN+rVV10": 2.93, "PBEsol": 2.5, "LDA": 2.29, "HSE06": 4.05, "dielectric-dependent hybrid": 4.15}], "agreement": {"margin": 0.02, "all methods": {"on_each_member's_sign": {"agree": 3, "disagree": 0}, "on_each_pair's_order": {"agree": 3, "disagree": 0}}, "PBEsol against r²SCAN+rVV10": {"on_each_member's_sign": {"agree": 3, "disagree": 0}, "on_each_pair's_order": {"agree": 3, "disagree": 0}, "mean_difference": -0.423, "mean_absolute_difference_as_percent_of_the_mean_size": 14.9, "mean_absolute_difference_in_changes_between_members_as_percent_of_their_mean_size": 9.5}, "LDA against r²SCAN+rVV10": {"on_each_member's_sign": {"agree": 3, "disagree": 0}, "on_each_pair's_order": {"agree": 3, "disagree": 0}, "mean_difference": -0.603, "mean_absolute_difference_as_percent_of_the_mean_size": 21.2, "mean_absolute_difference_in_changes_between_members_as_percent_of_their_mean_size": 61.9}, "HSE06 against r²SCAN+rVV10": {"on_each_member's_sign": {"agree": 3, "disagree": 0}, "on_each_pair's_order": {"agree": 3, "disagree": 0}, "mean_difference": 1.13, "mean_absolute_difference_as_percent_of_the_mean_size": 39.6, "mean_absolute_difference_in_changes_between_members_as_percent_of_their_mean_size": 4.8}, "dielectric-dependent hybrid against r²SCAN+rVV10": {"on_each_member's_sign": {"agree": 3, "disagree": 0}, "on_each_pair's_order": {"agree": 3, "disagree": 0}, "mean_difference": 1.21, "mean_absolute_difference_as_percent_of_the_mean_size": 42.4, "mean_absolute_difference_in_changes_between_members_as_percent_of_their_mean_size": 14.3}}}]}